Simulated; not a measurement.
{"formula": "TiF4", "space_group": "Pnma", "property": "point defect", "of": {"defect": "Al on Ti's site", "site": ["Ti", "4c", 0.0983, 0.25, 0.5522]}, "method": {"name": "r²SCAN+rVV10 supercell at one k-point, searched from several starting structures in PBEsol, corrected for its size, and set against HSE06's band edges", "program": "VASP 6.6.1, with our DFT code for the band edges and the permittivity, and pydefect 0.10.1 for the correction", "known_error": "Twenty-four acceptors' levels were 0.26 eV from measured ones on average, and mostly too deep; formation energies were 0.5 eV off for Schottky and Frenkel pairs, nearly all in halides, and a like calculation of neutral oxygen vacancies was 0.8 eV off."}, "notes": ["Only the nearest neighbours are listed, so longer bonds may be left out.", "The remaining notes are on the crystal's structure and ground state.", "A real form can lie above another if it is made at high pressure or temperature. DFT can also misrank two forms, as r²SCAN puts rutile above anatase, and hcp Co above bcc.", "The gap of a halide in r²SCAN+rVV10 is typically 25 to 35% too narrow, by our tests."], "caution": "Some of these results are doubtful; see the notes after them.", "structure": {"cell": {"a": 22.131, "b": 3.859, "c": 9.401}, "sites": [["Ti", "4c", 0.0732, 0.25, 0.1434], ["Ti", "4c", 0.0983, 0.25, 0.5522], ["Ti", "4c", 0.2366, 0.25, 0.297], ["F", "4c", 0.0242, 0.25, 0.6169], ["F", "4c", 0.0694, 0.25, 0.3549], ["F", "4c", 0.0895, 0.25, 0.9633], ["F", "4c", 0.1386, 0.25, 0.7114], ["F", "4c", 0.1606, 0.25, 0.1847], ["F", "4c", 0.1769, 0.25, 0.4511], ["F", "4c", 0.2715, 0.25, 0.7992], ["F", "4c", 0.2753, 0.25, 0.1348], ["F", "4c", 0.296, 0.25, 0.4189], ["F", "4c", 0.3997, 0.25, 0.0345], ["F", "4c", 0.4218, 0.25, 0.6605], ["F", "4c", 0.4943, 0.25, 0.365]], "relaxed_in": "r²SCAN+rVV10", "starting_structure": "a calculated one from the Materials Project"}, "values": {"stable_charges": null, "transition_levels": null}, "ground_state": {"method": "r²SCAN+rVV10", "program": "our DFT code", "energy_above_hull_meV_per_atom": 9, "magnetic_order": "none"}, "notes_on_the_results": {"notes": ["Charges from +1 to −1 were calculated, in a supercell of 180 atoms whose images lie 9.4 Å apart. There, at one mean-value k-point, away from Γ, VASP relaxed eleven defect structures with PBEsol, and then, with r²SCAN+rVV10, the best at each charge that the defect held. A relaxation stops, often at its first step in the second functional, once it is predicted to gain under 4 meV more in the first or 8 meV in the second, and that gain is counted. One that runs out of steps may have up to 50 meV left. The size correction (after Kumagai and Oba) uses a static permittivity of 5 to 22 by axis. Of three sites it is on the one that is lowest at a charge of −1, by 0.06 and 0.19 eV in PBEsol. Its other charges were started only there, and on another site its levels may differ.", "The band edges are HSE06's, by our DFT code, 6.5 eV apart. Aligned by the mean electrostatic potential, HSE06's valence-band top lies 1.03 eV below r²SCAN+rVV10's, and its conduction-band bottom 0.65 eV above r²SCAN+rVV10's, whose gap is 4.78 eV with the supercell's settings. Unless it is said below, a deep level stays put while those edges move, so its depth changes by that edge's shift.", "The defect's levels aren't settled, since at a charge of +1 a run didn't finish or didn't settle.", "The study goes on without counting those runs of the defect, so none of the numbers below is settled. That leaves no calculated state at a charge of +1, though one there may be stable. It may lie far lower, so any formation energy below may be far too high, and any charge beyond those that were calculated is a guess. As the Fermi level rises through the gap, the defect's charge goes from 0 to −1. (0/−1) lies 2.91 eV above the valence-band top and 3.55 eV below the conduction-band bottom. A missing state could only deepen the acceptor level.", "At a charge of −1, it has 6 F at 1.70 to 1.96 Å, where Ti had 6 F at 1.74 to 1.98 Å. At a charge of 0, with one unpaired electron and 98% of the atoms' spin on two F, it has 6 F at 1.76 to 1.89 Å, where Ti had 6 F at 1.74 to 1.98 Å, and lies 0.3 Å off the site.", "Formation energy, not settled: 1.48 eV with the Fermi level in mid-gap (1.79 eV at the valence-band top and −1.75 eV at the conduction-band bottom), under the conditions of growth that favour the defect most, with chemical potentials, counted from the elements at 0 K, of −12.36 eV for Al and −13.87 eV for Ti, in equilibrium with F₂ gas at 1000 K and 1 bar and solid AlF₃ from the Materials Project. Where the energy is below zero, the defect would form until it had moved the Fermi level.", "At a charge of 0 the defect can capture an electron from the conduction-band bottom, which frees 3.55 eV. Its luminescence isn't settled, since the run at a charge of −1 with the atoms held didn't finish.", "At a charge of −1 at least one starting structure didn't settle, or rearranged the whole cell, and is left out.", "The remaining notes are on the crystal's structure and ground state.", "The crystal lies 9 meV per atom above another structure of this formula, one from our own calculations in space group P-42_1m."]}, "run_times": {"this_property": ["Our DFT code, r²SCAN single point (60 atoms, 12 k-points): 35 s on 4 vCPUs (AMD EPYC).", "Our DFT code, r²SCAN single point (60 atoms, 48 k-points): 28 s on 16 vCPUs (AMD EPYC).", "Our DFT code, r²SCAN single point with band energies, 3 runs (60 atoms, 12 k-points): from 11 s (bands at 6 k-points) to 40 s (bands at 49 k-points) on 16 vCPUs (AMD EPYC), summing to 65 s.", "Our DFT code, HSE06 single point with band energies (60 atoms, 10 k-points, bands at 1 k-point): 3.5 min on 32 vCPUs (AMD EPYC).", "Our DFT code, r²SCAN single point with band energies (60 atoms, 24 k-points, bands at 4 k-points): 15 s on 16 vCPUs (AMD EPYC).", "Our DFT code, r²SCAN DFPT Γ-point phonons, permittivity and Born charges with their ground state (60 atoms, 12 k-points, further k-points of its own for the field's response): 4.1 min on 16 vCPUs (AMD EPYC).", "pydefect, finite-size charge corrections, 8 runs: 4 to 6 s each on 4 vCPUs (AMD EPYC), summing to 39 s.", "Its runs, timed or not, include those on the perfect crystal, and any on an element, but not those behind its hull of competing phases."]}}